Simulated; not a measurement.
{"formula": "Rh3Te2", "space_group": "Cmcm", "property": "Bader charges", "method": {"name": "r²SCAN, with Bader's analysis of the density", "program": "our DFT code", "known_error": "In our tests on over 100 crystals, our DFT code's and VASP's mean charges of an element differed by 0.01 e in the median, and by about 0.3 e at most, in perchlorates, where our DFT code's match a calculation with all the electrons."}, "notes": ["Sites are numbered by element in the order of the structure's list, and are given only where an element's atoms differ by 0.05 e or more.", "A Bader charge is not an oxidation state: in a salt it's usually smaller, and in an alloy it also counts how the atoms share the space.", "Our own script averages the atoms' charges, and gives any maximum of the density on a bond between two like atoms of a non-metal or metalloid to those atoms.", "Electrons between the atoms, as in an electride, count as an atom's unless the density has a maximum there.", "The values leave out spin–orbit coupling.", "The remaining notes are on the crystal's structure and ground state.", "A real form can lie above another if it is made at high pressure or temperature. DFT can also misrank two forms, as r²SCAN puts rutile above anatase, and hcp Co above bcc."], "structure": {"cell": {"a": 3.712, "b": 12.534, "c": 7.754}, "sites": [["Rh", "4c", 0, 0.4637, 0.25], ["Rh", "8f", 0, 0.3391, 0.5602], ["Te", "4a", 0, 0, 0], ["Te", "4c", 0, 0.2534, 0.25]], "relaxed_in": "r²SCAN", "starting_structure": "a measured one from the Crystallography Open Database"}, "values": {"mean_charges_e": {"Rh": -0.19, "Te": 0.28}, "charges_of_unlike_sites_e": {"Te1": 0.24, "Te2": 0.32}, "mean_basin_volumes_Å3": {"Rh": 16.6, "Te": 20.2}}, "ground_state": {"method": "r²SCAN", "program": "our DFT code", "energy_above_hull_meV_per_atom": 36, "magnetic_order": "none"}, "notes_on_the_results": {"notes": ["The remaining notes are on the crystal's structure and ground state.", "Another structure of this formula, one from Alexandria in space group P2_1/m, lies 26 meV per atom below the crystal."]}, "run_times": {"this_property": ["Our DFT code, r²SCAN single point with Bader charges (10 atoms, 540 k-points): 29 s on 4 vCPUs (AMD EPYC)."]}}